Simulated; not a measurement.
{"formula": "K2Li4SbP", "space_group": "Pmm2", "property": "relaxed structure and formation energy", "method": {"name": "r²SCAN", "program": "dft", "known_error": "On compounds other than oxides and halides in our tests, it missed measured formation enthalpies by 0.06 eV per atom and volumes by 1.6% on average. Its competing phases and elements may have used any of our builds. Put on one zero, their energies agreed within 0.13 meV per atom in nine of ten, but about one magnetic run in fifty ended in another state."}, "notes": ["A learned potential took the relaxation's first steps, and DFT finished it. No distortion of lower symmetry was looked for, except any that an order of spins or orbitals brings, so the crystal may be unstable against one.", "The values with spin–orbit coupling rest on a further run, with no atom moved. All the others leave it out.", "The hull is built from a list of measured and predicted phases of these elements, in the same method. Most of those were relaxed by a learned potential and then loosely by DFT, which in a few left the potential's cell as it was.", "A label such as K1 counts that element's sites, in the structure's order.", "Our list of phases has no other structure of this formula, so none was compared."], "caution": "Some of these results are doubtful; see the notes after them.", "values": {"formation_energy_eV_per_atom": -0.667, "energy_above_hull_meV_per_atom": 47, "cohesive_energy_eV_per_atom": 2.41, "band_gap_eV": 1.18, "gap_is_direct": true, "least_direct_gap_eV": 1.18, "density_g_per_cm3": 2.18, "volume_Å3_per_atom": 24.65, "magnetic_order": "none", "formation_energy_with_spin_orbit_eV_per_atom": -0.667, "band_gap_with_spin_orbit_eV": 1.16, "least_direct_gap_with_spin_orbit_eV": 1.16, "dimensions_of_bonding": 3, "is_polar": true, "nearest_neighbours_Å": {"Li–Li": 2.49, "Li–P": 2.51, "Li–Sb": 2.75, "K–Li": 3.33}, "neighbours": {"K1": "8 Li (2 at 3.33, 2 at 3.52 and 4 at 3.63 Å), 2 P at 3.56 Å, 2 Sb at 3.73 Å and 4 K at 4.29 Å", "K2": "8 Li (2 at 3.36, 4 at 3.61 and 2 at 3.66 Å), 2 Sb at 3.62 Å, 2 P at 3.70 Å and 4 K at 4.29 Å [2 more Sb at 4.22 Å]", "Li1": "3 Li (1 at 2.49 and 2 at 2.68 Å), 2 P at 2.61 Å, 1 Sb at 2.79 Å and 4 K (1 at 3.33, 1 at 3.52 and 2 at 3.61 Å)", "Li2": "1 P at 2.51 Å, 3 Li (2 at 2.68 and 1 at 2.91 Å), 2 Sb at 2.75 Å and 4 K (1 at 3.36, 2 at 3.63 and 1 at 3.66 Å)", "Sb": "6 Li (4 at 2.75 and 2 at 2.79 Å) and 4 K (2 at 3.62 and 2 at 3.73 Å) [2 more K at 4.22 Å]", "P": "6 Li (2 at 2.51 and 4 at 2.61 Å) and 4 K (2 at 3.56 and 2 at 3.70 Å)"}, "lowest_mixture_of_other_formulas": [{"formula": "Li3P", "space_group": "P6_3/mmc", "share_of_atoms": 0.5, "formation_energy_eV_per_atom": -0.799, "structure_is_from": "the Materials Project"}, {"formula": "K3Sb", "space_group": "P6_3/mmc", "share_of_atoms": 0.25, "formation_energy_eV_per_atom": -0.558, "structure_is_from": "the Materials Project"}, {"formula": "KLi2Sb", "space_group": "Pmmn", "share_of_atoms": 0.25, "formation_energy_eV_per_atom": -0.699, "structure_is_by_analogy": true}], "energy_above_that_mixture_meV_per_atom": 47}, "structure": {"cell": {"a": 4.54, "b": 6.807, "c": 6.382}, "sites": [["K", "1a", 0, 0, 0], ["K", "1d", 0.5, 0.5, 0.2029], ["Li", "2g", 0, 0.1828, 0.4844], ["Li", "2h", 0.5, 0.2864, 0.6771], ["Sb", "1b", 0, 0.5, 0.7612], ["P", "1c", 0.5, 0, 0.4295]], "relaxed_in": "r²SCAN", "before_relaxation": {"source": "a calculated one from the Open Quantum Materials Database", "space_group": "Pmm2", "cell": {"a": 4.493, "b": 6.729, "c": 6.262}, "sites": [["K", "1a", 0, 0, 0], ["K", "1d", 0.5, 0.5, 0.2115], ["Li", "2g", 0, 0.1834, 0.4837], ["Li", "2h", 0.5, 0.2843, 0.6831], ["Sb", "1b", 0, 0.5, 0.7681], ["P", "1c", 0.5, 0, 0.4283]]}}, "notes_on_the_results": {"notes": ["The formation energy is relative to bcc K, bcc Li, rhombohedral Sb and black P (measured enthalpies usually start from red P or else from white P, which lies higher).", "No moments survive from a start with parallel spins.", "The band gap is direct, at Γ.", "Without spin–orbit coupling, a narrow gap in r²SCAN of a compound of Sb, Te, Hg or Tl can be too wide as well as too narrow."]}, "run_times": {"relaxation_and_ground_state": ["The learned potential PET-MAD, first guess at the structure, which DFT may not use (8 atoms): 9 s on 4 vCPUs (AMD EPYC).", "r²SCAN single point, 3 runs (8 atoms): from 10 s (45 k-points) to 19 s (200 k-points) on 4 vCPUs (Intel Xeon), summing to 40 s.", "r²SCAN relaxation (8 atoms, 48 k-points, 6 steps): 10 s on 4 vCPUs (Intel Xeon).", "r²SCAN single point with band energies, 2 runs (8 atoms, 48 k-points): 11 s (bands at 4 k-points) and 15 s (bands at 87 k-points) on 4 vCPUs (Intel Xeon).", "r²SCAN+SOC single point with band energies (8 atoms, 45 k-points, bands at 12 k-points): 24 s on 4 vCPUs (Intel Xeon).", "Together these used 7.3 vCPU-minutes."]}}